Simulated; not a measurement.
{"formula": "Sr2Bi2O2S3", "space_group": "C2/m", "property": "point defect", "of": {"defect": "Sr vacancy"}, "method": {"name": "HSE06 supercell at one k-point, with the atoms held where r²SCAN left them after a search in PBEsol, and corrected for its size", "program": "VASP 6.6.1, with our DFT code for the band gap and the permittivities, and pydefect 0.10.1 for the correction"}, "notes": ["Charges from +4 to −2 were calculated, in a supercell of 54 atoms whose images lie 10.0 Å apart. There, at one mean-value k-point, away from Γ, VASP relaxed 36 defect structures with PBEsol, and then, with r²SCAN, the best at each charge that the defect held. A relaxation stops, often at its first step in the second functional, once it is predicted to gain under 4 meV more in the first or 8 meV in the second, and that gain is counted. One that runs out of steps may have up to 50 meV left. The size correction (after Kumagai and Oba) uses a static permittivity of 12 to 109 by axis.", "The remaining notes are on the crystal's structure and ground state.", "Without spin–orbit coupling, the gap in r²SCAN of a compound of Pb, Bi or Po can be far wider than the real one, as it is in PbTe and Bi₂Te₃.", "With spin–orbit coupling a gap in r²SCAN is usually too narrow, so it needn't be nearer the real one than the gap without."], "caution": "Some of these results are doubtful; see the notes after them.", "values": {"host_band_gap_eV": 2.08, "stable_charges": [4, -2], "transition_levels": [{"charges": "+4/-2", "above_valence_band_eV": 0.82, "below_conduction_band_eV": 1.25}]}, "structure": {"cell": {"a": 13.143, "b": 3.981, "c": 9.514, "beta": 124.19}, "sites": [["Sr", "4i", 0.0981, 0, 0.3913], ["Bi", "4i", 0.3079, 0, 0.8642], ["O", "4i", 0.313, 0, 0.6509], ["S", "2a", 0, 0, 0], ["S", "4i", 0.3705, 0, 0.2865]], "relaxed_in": "r²SCAN", "starting_structure": "a calculated one, made by putting other elements into a structure from the Materials Project or the Crystallography Open Database and relaxing it with the learned potential PET-OMat"}, "ground_state": {"method": "r²SCAN", "program": "our DFT code", "energy_above_hull_meV_per_atom": 0, "magnetic_order": "none"}, "notes_on_the_results": {"notes": ["VASP then ran HSE06 on six of the defect's structures and on the perfect cell, with the atoms held. Those are the states that were stable in r²SCAN or might become so, and the hybrid hasn't tested any other charge. The valence-band top is the perfect cell's highest level, moved by r²SCAN's step from its k-point to the true top, and the gap of 2.1 eV is HSE06's by our DFT code. These values leave out spin–orbit coupling, which narrows the ground state's gap by 0.47 eV.", "As the Fermi level rises through the gap, the defect's charge goes from +4 to −2. (+4/−2) lies 0.82 eV above the valence-band top and 1.25 eV below the conduction-band bottom. It takes more than one electron at once (negative U), and there the charge +3 lies 0.28 eV higher, +2 lies 1.39 eV higher, +1 lies 1.47 eV higher, 0 lies 1.53 eV higher and −1 lies 0.80 eV higher by a hydrogen-like estimate.", "Counting from the valence-band top, the study from r²SCAN's energies, in the same gap, has (+4/−2) at 0.66 eV.", "At a charge of −2, its 3 nearest O (at first 2.45 to 2.50 Å away) move about 0.25 Å outwards. At a charge of +4, one S atom nearby moves 3.7 Å, into the empty site, and then has 3 O at 1.55 to 1.59 Å.", "At a charge of +3, HSE06 leaves a force of 0.8 eV/Å, net of any in the perfect cell, on an atom of a localised state that misses being stable by 0.28 eV, so that state might gain up to some tenths of an eV by relaxing.", "At a charge of +2 at least one starting structure didn't settle, or rearranged the whole cell, and is left out. At a charge of 0 or above, the vacancy's holes can bond the anions around it in many ways. So further starting structures brought those anions together, or moved one towards the empty site. The most promising new structures, if any, were also relaxed in r²SCAN, and count where it finds them clearly lower. A still lower one isn't ruled out.", "At a charge of +4 it has in effect become S on Sr's site beside a vacancy of S. No barrier to that change was calculated, so a plain vacancy may persist, with other levels. Only the nearest neighbours are listed, so longer bonds may be left out."], "on_the_method": {"known_error": "This sort of defect wasn't checked systematically, but donors' levels deeper than 0.1 eV were 0.3 eV from measured ones on average, and anion vacancies' 0.5 eV."}}, "run_times": {"this_property": ["Our DFT code, r²SCAN single point (9 atoms, 48 k-points): 7 s on 4 vCPUs (AMD EPYC).", "Our DFT code, HSE06 single point with band energies (9 atoms, 54 k-points, bands at 4 k-points): 1.7 min on 16 vCPUs (Intel Xeon).", "Our DFT code, r²SCAN single point with band energies (9 atoms, 108 k-points, bands at 4 k-points): 9 s on 4 vCPUs (Intel Xeon 6975P-C).", "Our DFT code, r²SCAN DFPT Γ-point phonons, permittivity and Born charges with their ground state (9 atoms, 81 k-points, further k-points of its own for the field's response): 54 s on 16 vCPUs (AMD EPYC).", "Our DFT code, r²SCAN DFPT Γ-point phonons with their ground state (9 atoms, 300 k-points): 41 s on 16 vCPUs (AMD EPYC).", "pydefect, finite-size charge corrections, 46 runs: 1 to 4 s each on 4 vCPUs, summing to 1.7 min.", "Its runs, timed or not, include those on the perfect crystal, and the semilocal search for the defect's structures."]}}